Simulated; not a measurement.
{"formula": "Li3Pb2PaS6", "space_group": "C2/m", "property": "effective masses", "method": {"name": "r²SCAN without spin–orbit coupling or phonons, as the bare bands' conductivity masses, averaged over each edge's carriers at 300 K", "program": "The DFT code and BoltzTraP2 26.3.1"}, "notes": ["A carrier's mass is the harmonic mean over directions.", "The distance to the next band is the least at one k-point, among the states within 0.1 eV of the edge.", "A density-of-states mass gives the effective density of states at 300 K, and can lie under the conductivity mass where a band isn't parabolic.", "Values are capped at 50 mₑ. A heavier mass is only rough, and the interpolation's noise can make it far too light.", "In reality an actinide's 5f bands are much changed by spin–orbit coupling and by correlation, which are left out, so the figures for any edge that is made of them are only a rough guide.", "Coordinates of k are in the reciprocal axes of the conventional cell.", "The remaining notes are on the crystal's structure and ground state.", "Few compounds of Pa have been made, so a missing competing phase is likelier than usual.", "With spin–orbit coupling a gap in r²SCAN is usually too narrow, so it needn't be nearer the real one than the gap without."], "caution": "Some of these results are doubtful; see the notes after them.", "structure": {"cell": {"a": 7.004, "b": 12.561, "c": 6.555, "beta": 109.31}, "sites": [["Li", "2a", 0, 0, 0], ["Li", "4g", 0, 0.3662, 0], ["Pb", "4h", 0, 0.1725, 0.5], ["Pa", "2d", 0, 0.5, 0.5], ["S", "4i", 0.2647, 0, 0.7452], ["S", "8j", 0.2276, 0.3515, 0.7568]], "relaxed_in": "r²SCAN", "starting_structure": "a calculated one from the Alexandria database"}, "values": {"electron_mass_mₑ": 42, "electron_masses_by_direction_mₑ": {"along b": 26, "at 12° from [10−1]": 42, "at 16° from [101]": "over 50"}, "electron_density_of_states_mass_mₑ": 14, "effective_density_of_conduction_states_at_300_K_per_cm3": 1.4e+21, "conduction_bottom_at": "zone-boundary point k = (0, 1, 0.5)", "distance_to_the_next_conduction_band_eV": 0.14, "hole_mass_mₑ": 0.51, "hole_masses_by_direction_mₑ": {"at 7° from a": 0.29, "along b": 0.58, "at 7° from the normal to the ab plane": 1.4}, "hole_density_of_states_mass_mₑ": 0.6, "effective_density_of_valence_states_at_300_K_per_cm3": 1.2e+19, "valence_top_at": "zone-boundary point k = (0, 1, 0)", "distance_to_the_next_valence_band_eV": 0.78}, "ground_state": {"method": "r²SCAN", "program": "dft", "energy_above_hull_meV_per_atom": 15, "magnetic_order": "none"}, "notes_on_the_results": {"notes": ["Electrons, whose edge lies at the zone-boundary point k = (0, 1, 0.5): 26.1 mₑ along b, 42.5 at 12° from [10−1] and 110 at 16° from [101], with a harmonic mean of 42.2. Their density-of-states mass, with all bands and valleys, is 14.4 mₑ. At the edge's own wavevector, the next band lies 0.22 eV higher. Among the states within 0.1 eV of the edge, that vertical distance falls to about 0.14 eV.", "The remaining notes are on the crystal's structure and ground state.", "Spin–orbit coupling narrows the gap in r²SCAN little, if at all. In our tests on such compounds of Pb, Bi or Po, that gap was typically 20 to 30% narrower than HSE06's, which may itself be too wide."], "on_the_method": {"known_error": "We have no test on bands as narrow as its electrons', whose masses depend strongly on the functional, and whose real carriers often hop as small polarons."}}, "run_times": {"this_property": ["r²SCAN single point with band energies, 6 runs (12 atoms, 36 k-points): from 7 s (bands at 115 k-points) to 25 s (bands at 262 k-points) on 16 vCPUs (Intel Xeon), summing to 86 s.", "BoltzTraP2, band interpolation and Boltzmann transport (12 atoms, 5 bands, 700 irreducible k-points): 27 s on 4 vCPUs (AMD EPYC).", "Together these used 25 vCPU-minutes."]}}